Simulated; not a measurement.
{"material": "amorphous Ba₂Lu₂O₅ on GaN", "family": "amorphous insulators on GaN and silicon carbide", "design": {"channel": "GaN", "host": "Lu", "guest": "Ba", "share": 0.5, "nitrogen": 0}, "what": "one periodic stack of amorphous Ba₂Lu₂O₅ and GaN(0001), with two interfaces", "formula": "Ba22Ga120Lu22H18N120O64", "method": "Quenched from the melt with the learned potential PET-MAD, and partly relaxed in r²SCAN with the channel's inner planes held. The barriers use this stack's line-up, HSE06 edges for the channel, and dielectric-dependent PBE0 edges for the vibrating glass. The channel is two mirrored halves, whose backs are capped with hydrogen and face each other across a gap.", "check_against_measurements": {"summary": "Barriers for holes were compared with 18 photoemission values from three groups, mostly of simple oxides on GaN. A change of insulator within one group's values was 0.63 eV off, against 1.03 eV for predicting no change, but among the metal oxides alone it was hardly better than predicting no change. Barriers for electrons failed the same check (1.6 eV off, no better than no change), and oxynitrides, the interface's own dipole and the other properties are unchecked.", "properties": {"barrier for holes": {"bar": "missed, with an error in a change of 0.63 eV, where 0.5 was allowed and predicting no change gives 1.03", "least_change_taken_as_resolved": "0.65 eV"}}, "failed": {"barrier for electrons": "an error in a change of 1.63 eV, against a bar of 0.50 and 1.60 for predicting no change"}}, "known_limit": "Against 12 measured cases on GaN and SiC, ten of this method's conduction edges were within about 0.8 eV, as often high as low. MgO's was about 3 eV too low, and that of an oxide of Al and Ti 1.5 eV too high. So a change in the barrier for electrons between insulators was no better than predicting none.", "caveats": ["By our own rule, a cell is partly crystallised if its cations' strongest Bragg peak is over half a perfect crystal's. Glassy ones have 0.15 to 0.4 of it, and some lie between.", "The hybrid's gaps of these glasses can miss those of real films by about 2 eV either way. Silica's is 9.9 eV against a measured 8.9 (Afanas'ev and Stesmans, 2000), and MgO's barriers on GaN are 2.3 eV for holes and 0.1 for electrons, against a measured 1.2 and 2.8 (Supardan and colleagues, 2019)."], "quench_ps": 13.8, "partly_crystallised": false, "strongest_bragg_peak_of_the_cations": 0.27, "barriers_ev": {"electrons": 1.516, "holes": 0.196}, "r2scan_gap_at_one_k_point_ev": 1.663, "largest_force_left_ev_angstrom": 0.136, "structure_from_learned_potential": {"lattice_angstrom": [[9.567, 5.524, 0.0], [-9.567, 5.524, 0.0], [0.0, 0.0, 49.661]], "sites_fractional": [["Ga", 0.0004, 0.5038, 0.5564], ["Ga", 0.1642, 0.8362, 0.5665], ["Ga", 0.0018, 0.0015, 0.5651], ["Ga", 0.1676, 0.3327, 0.5562], ["Ga", 0.3205, 0.6549, 0.5679], ["Ga", 0.3398, 0.1667, 0.5679], ["Ga", 0.4987, 0.5015, 0.5642], ["Ga", 0.6711, 0.835, 0.5653], ["Ga", 0.4922, 0.9906, 0.5666], ["Ga", 0.6647, 0.331, 0.5653], ["Ga", 0.8307, 0.6676, 0.5643], ["Ga", 0.8299, 0.1672, 0.5642], ["N", 0.167, 0.6707, 0.5516], ["N", 0.3314, 0.9988, 0.5526], ["N", 0.1712, 0.1671, 0.5522], ["N", 0.3324, 0.5004, 0.5509], ["N", 0.4936, 0.8234, 0.554], ["N", 0.5008, 0.3344, 0.5522], ["N", 0.6657, 0.6669, 0.5513], ["N", 0.8365, 0.0049, 0.5516], ["N", 0.6607, 0.1623, 0.5524], ["N", 0.8309, 0.4988, 0.5516], ["N", 0.9974, 0.8332, 0.5519], ["N", 0.9997, 0.3347, 0.5512], ["Ga", 0.1702, 0.6706, 0.512], ["Ga", 0.3336, 0.0002, 0.5134], ["Ga", 0.1677, 0.1637, 0.5121], ["Ga", 0.3362, 0.5031, 0.5115], ["Ga", 0.4996, 0.8324, 0.5139], ["Ga", 0.4994, 0.3328, 0.5131], ["Ga", 0.6667, 0.6673, 0.5125], ["Ga", 0.8336, 0.9998, 0.5126], ["Ga", 0.6646, 0.1654, 0.513], ["Ga", 0.8301, 0.4998, 0.5116], ["Ga", 0.0, 0.8331, 0.5128], ["Ga", 0.998, 0.3315, 0.5105], ["N", 0.0, 0.5, 0.4998], ["N", 0.1667, 0.8333, 0.4998], ["N", 0.0, 0.0, 0.4998], ["N", 0.1667, 0.3333, 0.4998], ["N", 0.3333, 0.6667, 0.4998], ["N", 0.3333, 0.1667, 0.4998], ["N", 0.5, 0.5, 0.4998], ["N", 0.6667, 0.8333, 0.4998], ["N", 0.5, 0.0, 0.4998], ["N", 0.6667, 0.3333, 0.4998], ["N", 0.8333, 0.6667, 0.4998], ["N", 0.8333, 0.1667, 0.4998], ["Ga", 0.0, 0.5, 0.4604], ["Ga", 0.1667, 0.8333, 0.4604], ["Ga", 0.0, 0.0, 0.4604], ["Ga", 0.1667, 0.3333, 0.4604], ["Ga", 0.3333, 0.6667, 0.4604], ["Ga", 0.3333, 0.1667, 0.4604], ["Ga", 0.5, 0.5, 0.4604], ["Ga", 0.6667, 0.8333, 0.4604], ["Ga", 0.5, 0.0, 0.4604], ["Ga", 0.6667, 0.3333, 0.4604], ["Ga", 0.8333, 0.6667, 0.4604], ["Ga", 0.8333, 0.1667, 0.4604], ["N", 0.1667, 0.6667, 0.4475], ["N", 0.3333, 1.0, 0.4475], ["N", 0.1667, 0.1667, 0.4475], ["N", 0.3333, 0.5, 0.4475], ["N", 0.5, 0.8333, 0.4475], ["N", 0.5, 0.3333, 0.4475], ["N", 0.6667, 0.6667, 0.4475], ["N", 0.8333, 1.0, 0.4475], ["N", 0.6667, 0.1667, 0.4475], ["N", 0.8333, 0.5, 0.4475], ["N", 0.0, 0.8333, 0.4475], ["N", 1.0, 0.3333, 0.4475], ["Ga", 0.1667, 0.6667, 0.4081], ["Ga", 0.3333, 1.0, 0.4081], ["Ga", 0.1667, 0.1667, 0.4081], ["Ga", 0.3333, 0.5, 0.4081], ["Ga", 0.5, 0.8333, 0.4081], ["Ga", 0.5, 0.3333, 0.4081], ["Ga", 0.6667, 0.6667, 0.4081], ["Ga", 0.8333, 1.0, 0.4081], ["Ga", 0.6667, 0.1667, 0.4081], ["Ga", 0.8333, 0.5, 0.4081], ["Ga", 0.0, 0.8333, 0.4081], ["Ga", 1.0, 0.3333, 0.4081], ["N", 0.0, 0.5, 0.3952], ["N", 0.1667, 0.8333, 0.3952], ["N", 0.0, 0.0, 0.3952], ["N", 0.1667, 0.3333, 0.3952], ["N", 0.3333, 0.6667, 0.3952], ["N", 0.3333, 0.1667, 0.3952], ["N", 0.5, 0.5, 0.3952], ["N", 0.6667, 0.8333, 0.3952], ["N", 0.5, 0.0, 0.3952], ["N", 0.6667, 0.3333, 0.3952], ["N", 0.8333, 0.6667, 0.3952], ["N", 0.8333, 0.1667, 0.3952], ["Ga", 0.0, 0.5, 0.3558], ["Ga", 0.1667, 0.8333, 0.3558], ["Ga", 0.0, 0.0, 0.3558], ["Ga", 0.1667, 0.3333, 0.3558], ["Ga", 0.3333, 0.6667, 0.3558], ["Ga", 0.3333, 0.1667, 0.3558], ["Ga", 0.5, 0.5, 0.3558], ["Ga", 0.6667, 0.8333, 0.3558], ["Ga", 0.5, 0.0, 0.3558], ["Ga", 0.6667, 0.3333, 0.3558], ["Ga", 0.8333, 0.6667, 0.3558], ["Ga", 0.8333, 0.1667, 0.3558], ["N", 0.1667, 0.6667, 0.3429], ["N", 0.3333, 1.0, 0.3429], ["N", 0.1667, 0.1667, 0.3429], ["N", 0.3333, 0.5, 0.3429], ["N", 0.5, 0.8333, 0.3429], ["N", 0.5, 0.3333, 0.3429], ["N", 0.6667, 0.6667, 0.3429], ["N", 0.8333, 1.0, 0.3429], ["N", 0.6667, 0.1667, 0.3429], ["N", 0.8333, 0.5, 0.3429], ["N", 0.0, 0.8333, 0.3429], ["N", 1.0, 0.3333, 0.3429], ["H", 0.3333, 1.0, 0.3224], ["H", 0.1667, 0.1667, 0.3224], ["H", 0.3333, 0.5, 0.3224], ["H", 0.5, 0.8333, 0.3224], ["H", 0.6667, 0.6667, 0.3224], ["H", 0.6667, 0.1667, 0.3224], ["H", 0.8333, 0.5, 0.3224], ["H", 0.0, 0.8333, 0.3224], ["H", 1.0, 0.3333, 0.3224], ["Ga", 0.001, 0.5037, 0.9976], ["Ga", 0.1724, 0.8372, 0.9996], ["Ga", 0.9873, 0.9842, 0.9985], ["Ga", 0.1702, 0.3315, 0.9954], ["Ga", 0.329, 0.6666, 0.998], ["Ga", 0.3318, 0.1637, 0.0069], ["Ga", 0.5017, 0.5067, 0.997], ["Ga", 0.6714, 0.8389, 0.0098], ["Ga", 0.5098, 0.0017, 0.9993], ["Ga", 0.6628, 0.3305, 0.9975], ["Ga", 0.8337, 0.6655, 0.0088], ["Ga", 0.8384, 0.1741, 0.9988], ["N", 0.1666, 0.6693, 0.0128], ["N", 0.3422, 0.0017, 0.0135], ["N", 0.1589, 0.1574, 0.0111], ["N", 0.3335, 0.5002, 0.011], ["N", 0.4992, 0.8305, 0.0136], ["N", 0.4979, 0.3367, 0.012], ["N", 0.667, 0.6678, 0.0144], ["N", 0.8371, 0.0073, 0.0143], ["N", 0.6705, 0.1703, 0.0128], ["N", 0.8283, 0.495, 0.0128], ["N", 0.0027, 0.8313, 0.0142], ["N", 0.0075, 0.3386, 0.0114], ["Ga", 0.1663, 0.6663, 0.0517], ["Ga", 0.3346, 0.9986, 0.053], ["Ga", 0.164, 0.1668, 0.052], ["Ga", 0.3325, 0.4998, 0.0507], ["Ga", 0.4963, 0.8325, 0.0532], ["Ga", 0.5021, 0.3358, 0.0522], ["Ga", 0.6645, 0.6644, 0.0544], ["Ga", 0.8366, 0.0044, 0.0535], ["Ga", 0.6675, 0.167, 0.0518], ["Ga", 0.8334, 0.4961, 0.0527], ["Ga", 0.0031, 0.8356, 0.0534], ["Ga", 0.002, 0.3347, 0.0509], ["N", 0.0, 0.5, 0.0652], ["N", 0.1667, 0.8333, 0.0652], ["N", 0.0, 0.0, 0.0652], ["N", 0.1667, 0.3333, 0.0652], ["N", 0.3333, 0.6667, 0.0652], ["N", 0.3333, 0.1667, 0.0652], ["N", 0.5, 0.5, 0.0652], ["N", 0.6667, 0.8333, 0.0652], ["N", 0.5, 0.0, 0.0652], ["N", 0.6667, 0.3333, 0.0652], ["N", 0.8333, 0.6667, 0.0652], ["N", 0.8333, 0.1667, 0.0652], ["Ga", 0.0, 0.5, 0.1046], ["Ga", 0.1667, 0.8333, 0.1046], ["Ga", 0.0, 0.0, 0.1046], ["Ga", 0.1667, 0.3333, 0.1046], ["Ga", 0.3333, 0.6667, 0.1046], ["Ga", 0.3333, 0.1667, 0.1046], ["Ga", 0.5, 0.5, 0.1046], ["Ga", 0.6667, 0.8333, 0.1046], ["Ga", 0.5, 0.0, 0.1046], ["Ga", 0.6667, 0.3333, 0.1046], ["Ga", 0.8333, 0.6667, 0.1046], ["Ga", 0.8333, 0.1667, 0.1046], ["N", 0.1667, 0.6667, 0.1175], ["N", 0.3333, 1.0, 0.1175], ["N", 0.1667, 0.1667, 0.1175], ["N", 0.3333, 0.5, 0.1175], ["N", 0.5, 0.8333, 0.1175], ["N", 0.5, 0.3333, 0.1175], ["N", 0.6667, 0.6667, 0.1175], ["N", 0.8333, 1.0, 0.1175], ["N", 0.6667, 0.1667, 0.1175], ["N", 0.8333, 0.5, 0.1175], ["N", 0.0, 0.8333, 0.1175], ["N", 1.0, 0.3333, 0.1175], ["Ga", 0.1667, 0.6667, 0.1569], ["Ga", 0.3333, 1.0, 0.1569], ["Ga", 0.1667, 0.1667, 0.1569], ["Ga", 0.3333, 0.5, 0.1569], ["Ga", 0.5, 0.8333, 0.1569], ["Ga", 0.5, 0.3333, 0.1569], ["Ga", 0.6667, 0.6667, 0.1569], ["Ga", 0.8333, 1.0, 0.1569], ["Ga", 0.6667, 0.1667, 0.1569], ["Ga", 0.8333, 0.5, 0.1569], ["Ga", 0.0, 0.8333, 0.1569], ["Ga", 1.0, 0.3333, 0.1569], ["N", 0.0, 0.5, 0.1698], ["N", 0.1667, 0.8333, 0.1698], ["N", 0.0, 0.0, 0.1698], ["N", 0.1667, 0.3333, 0.1698], ["N", 0.3333, 0.6667, 0.1698], ["N", 0.3333, 0.1667, 0.1698], ["N", 0.5, 0.5, 0.1698], ["N", 0.6667, 0.8333, 0.1698], ["N", 0.5, 0.0, 0.1698], ["N", 0.6667, 0.3333, 0.1698], ["N", 0.8333, 0.6667, 0.1698], ["N", 0.8333, 0.1667, 0.1698], ["Ga", 0.0, 0.5, 0.2092], ["Ga", 0.1667, 0.8333, 0.2092], ["Ga", 0.0, 0.0, 0.2092], ["Ga", 0.1667, 0.3333, 0.2092], ["Ga", 0.3333, 0.6667, 0.2092], ["Ga", 0.3333, 0.1667, 0.2092], ["Ga", 0.5, 0.5, 0.2092], ["Ga", 0.6667, 0.8333, 0.2092], ["Ga", 0.5, 0.0, 0.2092], ["Ga", 0.6667, 0.3333, 0.2092], ["Ga", 0.8333, 0.6667, 0.2092], ["Ga", 0.8333, 0.1667, 0.2092], ["N", 0.1667, 0.6667, 0.2221], ["N", 0.3333, 1.0, 0.2221], ["N", 0.1667, 0.1667, 0.2221], ["N", 0.3333, 0.5, 0.2221], ["N", 0.5, 0.8333, 0.2221], ["N", 0.5, 0.3333, 0.2221], ["N", 0.6667, 0.6667, 0.2221], ["N", 0.8333, 1.0, 0.2221], ["N", 0.6667, 0.1667, 0.2221], ["N", 0.8333, 0.5, 0.2221], ["N", 0.0, 0.8333, 0.2221], ["N", 1.0, 0.3333, 0.2221], ["H", 0.3333, 1.0, 0.2426], ["H", 0.1667, 0.1667, 0.2426], ["H", 0.3333, 0.5, 0.2426], ["H", 0.5, 0.8333, 0.2426], ["H", 0.6667, 0.6667, 0.2426], ["H", 0.6667, 0.1667, 0.2426], ["H", 0.8333, 0.5, 0.2426], ["H", 0.0, 0.8333, 0.2426], ["H", 1.0, 0.3333, 0.2426], ["O", 0.5323, 0.9839, 0.9634], ["Lu", 0.0192, 0.1168, 0.6785], ["O", 0.6369, 0.3096, 0.9616], ["O", 0.1569, 0.7773, 0.9107], ["O", 0.0719, 0.6645, 0.8555], ["O", 0.9078, 0.0449, 0.8609], ["Lu", 0.1913, 0.664, 0.7697], ["Lu", 0.2813, 0.7735, 0.8771], ["Ba", 0.4625, 0.9447, 0.8173], ["O", 0.5791, 0.1304, 0.7192], ["Lu", 0.8468, 0.1972, 0.8767], ["Lu", 0.6637, 0.0602, 0.6867], ["Ba", 0.7957, 0.5136, 0.8754], ["O", 0.7481, 0.0424, 0.9091], ["O", 0.1449, 0.8258, 0.6025], ["O", 0.1616, 0.2281, 0.7173], ["O", 0.2929, 0.0363, 0.7451], ["O", 0.4045, 0.8092, 0.7581], ["O", 0.522, 0.8573, 0.7005], ["O", 0.8192, 0.6526, 0.6016], ["O", 0.8235, 0.7484, 0.8945], ["Ba", 0.4701, 0.2861, 0.763], ["O", 0.02, 0.2347, 0.6463], ["Lu", 0.4007, 0.9306, 0.7251], ["O", 0.4235, 0.7846, 0.9078], ["O", 0.8547, 0.1029, 0.7067], ["O", 0.218, 0.8172, 0.799], ["Lu", 0.5335, 0.155, 0.8797], ["Ba", 0.4997, 0.7508, 0.6286], ["Lu", 0.0072, 0.7022, 0.8169], ["Ba", 0.2684, 0.3074, 0.6282], ["O", 0.4576, 0.0895, 0.92], ["Lu", 0.8661, 0.0412, 0.6231], ["O", 0.5444, 0.5455, 0.9618], ["O", 0.3363, 0.6601, 0.8485], ["O", 0.1797, 0.4797, 0.7528], ["O", 0.9068, 0.9088, 0.9658], ["Ba", 0.3, 0.5229, 0.7105], ["Lu", 0.1795, 0.9765, 0.7852], ["Ba", 0.6462, 0.6345, 0.7991], ["Ba", 0.6673, 0.8347, 0.8742], ["O", 0.9119, 0.9283, 0.6541], ["O", 0.6804, 0.3433, 0.6025], ["O", 0.4963, 0.3205, 0.8764], ["O", 0.6854, 0.0052, 0.6463], ["O", 0.7907, 0.5502, 0.8244], ["O", 0.3614, 0.9736, 0.8614], ["Lu", 0.2002, 0.0421, 0.7083], ["Lu", 0.9915, 0.101, 0.7415], ["O", 0.0201, 0.7066, 0.6521], ["O", 0.7344, 0.8997, 0.8064], ["Ba", 0.5865, 0.7846, 0.944], ["O", 0.8438, 0.1741, 0.9623], ["O", 0.5841, 0.5279, 0.6589], ["O", 0.0645, 0.9455, 0.8259], ["Ba", 0.9778, 0.1025, 0.9344], ["Lu", 0.6763, 0.1663, 0.938], ["Ba", 0.6074, 0.3632, 0.6934], ["Lu", 0.337, 0.8811, 0.9383], ["O", 0.0219, 0.0157, 0.6016], ["O", 0.3551, 0.1766, 0.6041], ["O", 0.2241, 0.1367, 0.6691], ["O", 0.1838, 0.8854, 0.9645], ["Lu", 0.9429, 0.0463, 0.8188], ["O", 0.2498, 0.8911, 0.6938], ["Lu", 0.1581, 0.3401, 0.7844], ["Lu", 0.9737, 0.8178, 0.6238], ["O", 0.8429, 0.198, 0.6007], ["O", 0.6885, 0.167, 0.8483], ["O", 0.0707, 0.667, 0.7375], ["O", 0.3904, 0.1291, 0.8014], ["Lu", 0.6423, 0.495, 0.6211], ["Ba", 0.0431, 0.4929, 0.6337], ["O", 0.616, 0.2022, 0.6608], ["O", 0.4907, 0.5116, 0.6008], ["O", 0.9907, 0.5291, 0.9622], ["Ba", 0.0652, 0.9169, 0.8763], ["O", 0.1, 0.1217, 0.779], ["Lu", 0.1298, 0.4991, 0.843], ["O", 0.1858, 0.314, 0.959], ["Ba", 0.3286, 0.2584, 0.8365], ["O", 0.708, 0.8548, 0.6011], ["O", 0.7368, 0.2846, 0.9008], ["Ba", 0.6587, 0.8973, 0.755], ["O", 0.9609, 0.7803, 0.7798], ["Ba", 0.7974, 0.3283, 0.8028], ["Lu", 0.06, 0.6844, 0.6929], ["O", 0.0798, 0.291, 0.824], ["O", 0.6863, 0.6891, 0.7443], ["Ba", 0.7436, 0.7544, 0.6902], ["O", 0.0528, 0.5295, 0.8032], ["O", 0.8403, 0.5855, 0.7034], ["O", 0.0352, 0.3913, 0.8793], ["O", 0.4901, 0.9809, 0.6037], ["Ba", 0.9451, 0.7134, 0.9418], ["Ba", 0.1447, 0.4998, 0.9306], ["Ba", 0.3074, 0.983, 0.6404], ["O", 0.7494, 0.4376, 0.7596], ["Ba", 0.4513, 0.3236, 0.9338], ["O", 0.2637, 0.5938, 0.6025], ["Ba", 0.9131, 0.3694, 0.7301], ["Lu", 0.6548, 0.1565, 0.6219], ["O", 0.3335, 0.695, 0.9618], ["Lu", 0.8596, 0.6484, 0.7464], ["O", 0.3738, 0.4109, 0.7933], ["O", 0.1091, 0.5276, 0.6849], ["O", 0.9879, 0.9354, 0.7154], ["O", 0.917, 0.2099, 0.7661]]}, "structure_after_r2scan": {"lattice_angstrom": [[9.567, 5.524, 0.0], [-9.567, 5.524, 0.0], [0.0, 0.0, 49.661]], "sites_fractional": [["Ga", 0.0014, 0.5048, 0.5572], ["Ga", 0.1659, 0.8355, 0.5682], ["Ga", 0.0022, 0.9999, 0.5646], ["Ga", 0.1703, 0.335, 0.5577], ["Ga", 0.3247, 0.6553, 0.5684], ["Ga", 0.3385, 0.1694, 0.5683], ["Ga", 0.5067, 0.504, 0.5658], ["Ga", 0.6714, 0.8364, 0.5659], ["Ga", 0.4938, 0.9933, 0.5667], ["Ga", 0.667, 0.3351, 0.5662], ["Ga", 0.8329, 0.6721, 0.5633], ["Ga", 0.8324, 0.1681, 0.5643], ["N", 0.1694, 0.6709, 0.5523], ["N", 0.3312, 0.9999, 0.5533], ["N", 0.1707, 0.1681, 0.5521], ["N", 0.3377, 0.5006, 0.5516], ["N", 0.4947, 0.8259, 0.554], ["N", 0.5029, 0.3352, 0.5525], ["N", 0.6673, 0.6704, 0.551], ["N", 0.8373, 0.0053, 0.5514], ["N", 0.6632, 0.1655, 0.5528], ["N", 0.8326, 0.5011, 0.5516], ["N", 0.003, 0.8342, 0.5515], ["N", 0.002, 0.3363, 0.5511], ["Ga", 0.1705, 0.671, 0.5126], ["Ga", 0.3332, 0.0002, 0.514], ["Ga", 0.1678, 0.1644, 0.5124], ["Ga", 0.3368, 0.5029, 0.5123], ["Ga", 0.4996, 0.8326, 0.5142], ["Ga", 0.4997, 0.3331, 0.5136], ["Ga", 0.6663, 0.6676, 0.5126], ["Ga", 0.8334, 0.9997, 0.5128], ["Ga", 0.6647, 0.1659, 0.5134], ["Ga", 0.8304, 0.4998, 0.5119], ["Ga", 0.0012, 0.8334, 0.5129], ["Ga", 0.9987, 0.3318, 0.511], ["N", 0.0, 0.5, 0.4998], ["N", 0.1667, 0.8333, 0.4998], ["N", 0.0, 0.0, 0.4998], ["N", 0.1667, 0.3333, 0.4998], ["N", 0.3333, 0.6667, 0.4998], ["N", 0.3333, 0.1667, 0.4998], ["N", 0.5, 0.5, 0.4998], ["N", 0.6667, 0.8333, 0.4998], ["N", 0.5, 0.0, 0.4998], ["N", 0.6667, 0.3333, 0.4998], ["N", 0.8333, 0.6667, 0.4998], ["N", 0.8333, 0.1667, 0.4998], ["Ga", 0.0, 0.5, 0.4604], ["Ga", 0.1667, 0.8333, 0.4604], ["Ga", 0.0, 0.0, 0.4604], ["Ga", 0.1667, 0.3333, 0.4604], ["Ga", 0.3333, 0.6667, 0.4604], ["Ga", 0.3333, 0.1667, 0.4604], ["Ga", 0.5, 0.5, 0.4604], ["Ga", 0.6667, 0.8333, 0.4604], ["Ga", 0.5, 0.0, 0.4604], ["Ga", 0.6667, 0.3333, 0.4604], ["Ga", 0.8333, 0.6667, 0.4604], ["Ga", 0.8333, 0.1667, 0.4604], ["N", 0.1667, 0.6667, 0.4475], ["N", 0.3333, 1.0, 0.4475], ["N", 0.1667, 0.1667, 0.4475], ["N", 0.3333, 0.5, 0.4475], ["N", 0.5, 0.8333, 0.4475], ["N", 0.5, 0.3333, 0.4475], ["N", 0.6667, 0.6667, 0.4475], ["N", 0.8333, 1.0, 0.4475], ["N", 0.6667, 0.1667, 0.4475], ["N", 0.8333, 0.5, 0.4475], ["N", 0.0, 0.8333, 0.4475], ["N", 1.0, 0.3333, 0.4475], ["Ga", 0.1667, 0.6667, 0.4081], ["Ga", 0.3333, 1.0, 0.4081], ["Ga", 0.1667, 0.1667, 0.4081], ["Ga", 0.3333, 0.5, 0.4081], ["Ga", 0.5, 0.8333, 0.4081], ["Ga", 0.5, 0.3333, 0.4081], ["Ga", 0.6667, 0.6667, 0.4081], ["Ga", 0.8333, 1.0, 0.4081], ["Ga", 0.6667, 0.1667, 0.4081], ["Ga", 0.8333, 0.5, 0.4081], ["Ga", 0.0, 0.8333, 0.4081], ["Ga", 1.0, 0.3333, 0.4081], ["N", 0.0, 0.5, 0.3952], ["N", 0.1667, 0.8333, 0.3952], ["N", 0.0, 0.0, 0.3952], ["N", 0.1667, 0.3333, 0.3952], ["N", 0.3333, 0.6667, 0.3952], ["N", 0.3333, 0.1667, 0.3952], ["N", 0.5, 0.5, 0.3952], ["N", 0.6667, 0.8333, 0.3952], ["N", 0.5, 0.0, 0.3952], ["N", 0.6667, 0.3333, 0.3952], ["N", 0.8333, 0.6667, 0.3952], ["N", 0.8333, 0.1667, 0.3952], ["Ga", 0.0, 0.5, 0.3558], ["Ga", 0.1667, 0.8333, 0.3558], ["Ga", 0.0, 0.0, 0.3558], ["Ga", 0.1667, 0.3333, 0.3558], ["Ga", 0.3333, 0.6667, 0.3558], ["Ga", 0.3333, 0.1667, 0.3558], ["Ga", 0.5, 0.5, 0.3558], ["Ga", 0.6667, 0.8333, 0.3558], ["Ga", 0.5, 0.0, 0.3558], ["Ga", 0.6667, 0.3333, 0.3558], ["Ga", 0.8333, 0.6667, 0.3558], ["Ga", 0.8333, 0.1667, 0.3558], ["N", 0.1667, 0.6667, 0.3429], ["N", 0.3333, 1.0, 0.3429], ["N", 0.1667, 0.1667, 0.3429], ["N", 0.3333, 0.5, 0.3429], ["N", 0.5, 0.8333, 0.3429], ["N", 0.5, 0.3333, 0.3429], ["N", 0.6667, 0.6667, 0.3429], ["N", 0.8333, 1.0, 0.3429], ["N", 0.6667, 0.1667, 0.3429], ["N", 0.8333, 0.5, 0.3429], ["N", 0.0, 0.8333, 0.3429], ["N", 1.0, 0.3333, 0.3429], ["H", 0.3333, 1.0, 0.3224], ["H", 0.1667, 0.1667, 0.3224], ["H", 0.3333, 0.5, 0.3224], ["H", 0.5, 0.8333, 0.3224], ["H", 0.6667, 0.6667, 0.3224], ["H", 0.6667, 0.1667, 0.3224], ["H", 0.8333, 0.5, 0.3224], ["H", 0.0, 0.8333, 0.3224], ["H", 1.0, 0.3333, 0.3224], ["Ga", 0.0002, 0.5032, 0.9975], ["Ga", 0.1703, 0.8359, 0.9994], ["Ga", 0.9852, 0.9827, 0.9989], ["Ga", 0.1681, 0.3298, 0.9954], ["Ga", 0.3286, 0.6653, 0.9978], ["Ga", 0.3306, 0.1618, 0.0061], ["Ga", 0.4998, 0.5045, 0.9969], ["Ga", 0.6744, 0.8393, 0.0072], ["Ga", 0.5084, 0.9992, 0.999], ["Ga", 0.661, 0.3289, 0.9974], ["Ga", 0.8323, 0.6658, 0.0077], ["Ga", 0.8371, 0.1739, 0.9987], ["N", 0.1662, 0.6688, 0.0128], ["N", 0.341, 0.0001, 0.0134], ["N", 0.1581, 0.156, 0.0113], ["N", 0.3317, 0.4982, 0.0112], ["N", 0.5006, 0.829, 0.0132], ["N", 0.4964, 0.3351, 0.0121], ["N", 0.6658, 0.6671, 0.0143], ["N", 0.8365, 0.0082, 0.0145], ["N", 0.6687, 0.1686, 0.0128], ["N", 0.8271, 0.495, 0.0126], ["N", 0.0018, 0.8302, 0.0145], ["N", 0.0064, 0.3383, 0.0115], ["Ga", 0.1663, 0.6663, 0.0515], ["Ga", 0.3347, 0.9986, 0.0527], ["Ga", 0.1638, 0.1665, 0.0517], ["Ga", 0.3322, 0.4996, 0.0505], ["Ga", 0.4974, 0.8322, 0.0525], ["Ga", 0.5016, 0.3354, 0.0519], ["Ga", 0.6645, 0.6651, 0.0538], ["Ga", 0.8354, 0.0037, 0.0532], ["Ga", 0.6673, 0.1668, 0.0515], ["Ga", 0.8331, 0.4965, 0.0523], ["Ga", 0.0025, 0.8349, 0.0533], ["Ga", 0.0018, 0.3346, 0.0507], ["N", 0.0, 0.5, 0.0652], ["N", 0.1667, 0.8333, 0.0652], ["N", 0.0, 0.0, 0.0652], ["N", 0.1667, 0.3333, 0.0652], ["N", 0.3333, 0.6667, 0.0652], ["N", 0.3333, 0.1667, 0.0652], ["N", 0.5, 0.5, 0.0652], ["N", 0.6667, 0.8333, 0.0652], ["N", 0.5, 0.0, 0.0652], ["N", 0.6667, 0.3333, 0.0652], ["N", 0.8333, 0.6667, 0.0652], ["N", 0.8333, 0.1667, 0.0652], ["Ga", 0.0, 0.5, 0.1046], ["Ga", 0.1667, 0.8333, 0.1046], ["Ga", 0.0, 0.0, 0.1046], ["Ga", 0.1667, 0.3333, 0.1046], ["Ga", 0.3333, 0.6667, 0.1046], ["Ga", 0.3333, 0.1667, 0.1046], ["Ga", 0.5, 0.5, 0.1046], ["Ga", 0.6667, 0.8333, 0.1046], ["Ga", 0.5, 0.0, 0.1046], ["Ga", 0.6667, 0.3333, 0.1046], ["Ga", 0.8333, 0.6667, 0.1046], ["Ga", 0.8333, 0.1667, 0.1046], ["N", 0.1667, 0.6667, 0.1175], ["N", 0.3333, 1.0, 0.1175], ["N", 0.1667, 0.1667, 0.1175], ["N", 0.3333, 0.5, 0.1175], ["N", 0.5, 0.8333, 0.1175], ["N", 0.5, 0.3333, 0.1175], ["N", 0.6667, 0.6667, 0.1175], ["N", 0.8333, 1.0, 0.1175], ["N", 0.6667, 0.1667, 0.1175], ["N", 0.8333, 0.5, 0.1175], ["N", 0.0, 0.8333, 0.1175], ["N", 1.0, 0.3333, 0.1175], ["Ga", 0.1667, 0.6667, 0.1569], ["Ga", 0.3333, 1.0, 0.1569], ["Ga", 0.1667, 0.1667, 0.1569], ["Ga", 0.3333, 0.5, 0.1569], ["Ga", 0.5, 0.8333, 0.1569], ["Ga", 0.5, 0.3333, 0.1569], ["Ga", 0.6667, 0.6667, 0.1569], ["Ga", 0.8333, 1.0, 0.1569], ["Ga", 0.6667, 0.1667, 0.1569], ["Ga", 0.8333, 0.5, 0.1569], ["Ga", 0.0, 0.8333, 0.1569], ["Ga", 1.0, 0.3333, 0.1569], ["N", 0.0, 0.5, 0.1698], ["N", 0.1667, 0.8333, 0.1698], ["N", 0.0, 0.0, 0.1698], ["N", 0.1667, 0.3333, 0.1698], ["N", 0.3333, 0.6667, 0.1698], ["N", 0.3333, 0.1667, 0.1698], ["N", 0.5, 0.5, 0.1698], ["N", 0.6667, 0.8333, 0.1698], ["N", 0.5, 0.0, 0.1698], ["N", 0.6667, 0.3333, 0.1698], ["N", 0.8333, 0.6667, 0.1698], ["N", 0.8333, 0.1667, 0.1698], ["Ga", 0.0, 0.5, 0.2092], ["Ga", 0.1667, 0.8333, 0.2092], ["Ga", 0.0, 0.0, 0.2092], ["Ga", 0.1667, 0.3333, 0.2092], ["Ga", 0.3333, 0.6667, 0.2092], ["Ga", 0.3333, 0.1667, 0.2092], ["Ga", 0.5, 0.5, 0.2092], ["Ga", 0.6667, 0.8333, 0.2092], ["Ga", 0.5, 0.0, 0.2092], ["Ga", 0.6667, 0.3333, 0.2092], ["Ga", 0.8333, 0.6667, 0.2092], ["Ga", 0.8333, 0.1667, 0.2092], ["N", 0.1667, 0.6667, 0.2221], ["N", 0.3333, 1.0, 0.2221], ["N", 0.1667, 0.1667, 0.2221], ["N", 0.3333, 0.5, 0.2221], ["N", 0.5, 0.8333, 0.2221], ["N", 0.5, 0.3333, 0.2221], ["N", 0.6667, 0.6667, 0.2221], ["N", 0.8333, 1.0, 0.2221], ["N", 0.6667, 0.1667, 0.2221], ["N", 0.8333, 0.5, 0.2221], ["N", 0.0, 0.8333, 0.2221], ["N", 1.0, 0.3333, 0.2221], ["H", 0.3333, 1.0, 0.2426], ["H", 0.1667, 0.1667, 0.2426], ["H", 0.3333, 0.5, 0.2426], ["H", 0.5, 0.8333, 0.2426], ["H", 0.6667, 0.6667, 0.2426], ["H", 0.6667, 0.1667, 0.2426], ["H", 0.8333, 0.5, 0.2426], ["H", 0.0, 0.8333, 0.2426], ["H", 1.0, 0.3333, 0.2426], ["O", 0.5248, 0.974, 0.9634], ["Lu", 0.0249, 0.132, 0.6778], ["O", 0.6286, 0.3017, 0.9619], ["O", 0.1399, 0.7623, 0.9118], ["O", 0.0493, 0.6485, 0.8563], ["O", 0.8895, 0.0303, 0.8605], ["Lu", 0.1477, 0.6383, 0.7668], ["Lu", 0.258, 0.7577, 0.8773], ["Ba", 0.4335, 0.9279, 0.8187], ["O", 0.5515, 0.1053, 0.7182], ["Lu", 0.8279, 0.1816, 0.8768], ["Lu", 0.6503, 0.0542, 0.6854], ["Ba", 0.7733, 0.5009, 0.8761], ["O", 0.7382, 0.0335, 0.9102], ["O", 0.1492, 0.8182, 0.6047], ["O", 0.1323, 0.1991, 0.719], ["O", 0.2658, 0.0, 0.7431], ["O", 0.3508, 0.7507, 0.7474], ["O", 0.4937, 0.8447, 0.6912], ["O", 0.8249, 0.6732, 0.5998], ["O", 0.7996, 0.7352, 0.8963], ["Ba", 0.4417, 0.2573, 0.7609], ["O", 0.0366, 0.2445, 0.6443], ["Lu", 0.3686, 0.9003, 0.7189], ["O", 0.4062, 0.7732, 0.9072], ["O", 0.8412, 0.0906, 0.7042], ["O", 0.1988, 0.7966, 0.7969], ["Lu", 0.5116, 0.1402, 0.8804], ["Ba", 0.4999, 0.7575, 0.6313], ["Lu", 0.9854, 0.6821, 0.817], ["Ba", 0.305, 0.3471, 0.6313], ["O", 0.4442, 0.0794, 0.921], ["Lu", 0.8757, 0.0446, 0.6227], ["O", 0.5407, 0.5414, 0.9618], ["O", 0.3108, 0.6436, 0.8486], ["O", 0.128, 0.4436, 0.7529], ["O", 0.8866, 0.8957, 0.9681], ["Ba", 0.2763, 0.5284, 0.7124], ["Lu", 0.1521, 0.9527, 0.7835], ["Ba", 0.6231, 0.6054, 0.7988], ["Ba", 0.6472, 0.8215, 0.8709], ["O", 0.9271, 0.9361, 0.6551], ["O", 0.6927, 0.3543, 0.6032], ["O", 0.4688, 0.302, 0.8777], ["O", 0.699, 0.018, 0.6458], ["O", 0.7692, 0.5332, 0.8259], ["O", 0.3347, 0.96, 0.8621], ["Lu", 0.1644, 0.0121, 0.7088], ["Lu", 0.9524, 0.0694, 0.7409], ["O", 0.9098, 0.6289, 0.6493], ["O", 0.702, 0.87, 0.8102], ["Ba", 0.5789, 0.7751, 0.9412], ["O", 0.8389, 0.1721, 0.9624], ["O", 0.5565, 0.5209, 0.6586], ["O", 0.0437, 0.9296, 0.8251], ["Ba", 0.9652, 0.0896, 0.9345], ["Lu", 0.6654, 0.1563, 0.9379], ["Ba", 0.562, 0.3446, 0.6923], ["Lu", 0.3257, 0.8712, 0.9382], ["O", 0.0139, 0.9986, 0.6007], ["O", 0.3452, 0.1835, 0.6043], ["O", 0.2345, 0.1476, 0.6723], ["O", 0.1763, 0.885, 0.9647], ["Lu", 0.9174, 0.0272, 0.818], ["O", 0.202, 0.8589, 0.6895], ["Lu", 0.1421, 0.3189, 0.7839], ["Lu", 0.9781, 0.8142, 0.625], ["O", 0.8523, 0.2036, 0.6005], ["O", 0.663, 0.1442, 0.849], ["O", 0.0243, 0.6308, 0.7342], ["O", 0.3657, 0.1074, 0.8003], ["Lu", 0.6811, 0.5157, 0.6254], ["Ba", 0.0311, 0.4748, 0.6316], ["O", 0.5999, 0.1958, 0.6597], ["O", 0.5208, 0.5194, 0.602], ["O", 0.9869, 0.5265, 0.9623], ["Ba", 0.0411, 0.8984, 0.8752], ["O", 0.0714, 0.1001, 0.7783], ["Lu", 0.1065, 0.4813, 0.8426], ["O", 0.1793, 0.306, 0.9592], ["Ba", 0.3022, 0.2308, 0.8357], ["O", 0.7018, 0.8668, 0.6015], ["O", 0.7176, 0.2719, 0.9007], ["Ba", 0.6202, 0.8799, 0.7604], ["O", 0.9419, 0.7566, 0.7795], ["Ba", 0.7688, 0.3086, 0.8041], ["Lu", 0.0078, 0.6506, 0.6903], ["O", 0.0572, 0.2733, 0.8229], ["O", 0.6625, 0.6916, 0.7448], ["Ba", 0.7259, 0.7543, 0.6902], ["O", 0.0222, 0.5108, 0.8035], ["O", 0.7913, 0.5605, 0.7036], ["O", 0.019, 0.375, 0.8798], ["O", 0.4914, 0.9906, 0.6036], ["Ba", 0.9316, 0.7038, 0.9416], ["Ba", 0.1373, 0.4931, 0.9299], ["Ba", 0.3189, 0.01, 0.6409], ["O", 0.7135, 0.4259, 0.7615], ["Ba", 0.4427, 0.3178, 0.9331], ["O", 0.2717, 0.5891, 0.6027], ["Ba", 0.8659, 0.3366, 0.7322], ["Lu", 0.6607, 0.1597, 0.6215], ["O", 0.3256, 0.687, 0.9618], ["Lu", 0.8283, 0.6365, 0.7455], ["O", 0.353, 0.3881, 0.7922], ["O", 0.0824, 0.5145, 0.6822], ["O", 0.9544, 0.8964, 0.7197], ["O", 0.8451, 0.1473, 0.7662]]}, "definitions": "The barrier for holes is the channel's valence edge less the insulator's, and that for electrons is the insulator's conduction edge less the channel's. By our own rule, the glass's valence edge passes over one filled level for every 20 anions, which in oxides usually puts it 0.2 to 0.7 eV under the highest, and with nitrogen can put it further. Its conduction edge passes over up to as many empty levels that are spread over fewer than ten atoms.", "run_times": ["r²SCAN and HSE06 on the channel's crystal (4 atoms): 11 s on 16 vCPUs (Intel Xeon).", "melt, quench and vibrations of the glass with PET-MAD, 6 runs (90 atoms): 1,459 to 2,701 s each on 4 vCPUs (AMD EPYC).", "r²SCAN relaxation of the glass in the DFT code, 6 runs (90 atoms): 147 to 677 s each on 16 vCPUs (AMD EPYC, Intel Xeon).", "levels of the glass in the DFT code, once with HSE06 and twice with dielectric-dependent PBE0, 6 runs (90 atoms): 462 to 1,016 s each on 16 vCPUs (AMD EPYC, Intel Xeon).", "melt and quench of the insulator on the channel with PET-MAD, 10 runs (276 atoms): 1,076 to 1,989 s each on 16 vCPUs (AMD EPYC).", "r²SCAN relaxation of the stack in the DFT code, 10 runs (366 atoms): 608 to 1,109 s each on 16 vCPUs (AMD EPYC, Intel Xeon)."]}